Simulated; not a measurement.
{"formula": "K2NpS3", "space_group": "C2/m", "property": "altermagnetism and spin splitting", "method": {"name": "r²SCAN+rVV10", "program": "dft", "known_error": "Its classing of a given order agreed with a second analysis for all 137 antiferromagnets in our tests, so it is as sure as the calculated order and structure."}, "notes": ["These values belong to the calculated collinear order, which may well not be the real one, and another order would have others.", "The values leave out spin–orbit coupling.", "The remaining notes are on the crystal's structure and ground state.", "A partly filled 5f shell has several states in r²SCAN, and a calculation can end in one that is up to 0.1 eV per atom above the lowest, with another gap and another ranking of the magnetic orders.", "The moments on neptunium are the spins alone, without the orbital moment, which opposes the spin and is usually as large or larger. The real moments on neptunium, and their order, may be quite different, or they may vanish.", "r²SCAN puts the filled 5f levels of neptunium too high and the empty ones too low, so the real gap may be much wider than r²SCAN's.", "With spin–orbit coupling a gap in r²SCAN+rVV10 is usually too narrow, so it needn't be nearer the real one than the gap without.", "r²SCAN+rVV10 can choose the wrong magnetic order, or give one to a crystal that really has none."], "structure": {"cell": {"a": 7.228, "b": 12.499, "c": 7.63, "beta": 108.57}, "sites": [["K", "2a", 0, 0, 0], ["K", "2d", 0, 0.5, 0.5], ["K", "4g", 0, 0.3461, 0], ["Np", "4h", 0, 0.1678, 0.5], ["S", "4i", 0.1972, 0, 0.7051], ["S", "8j", 0.242, 0.1871, 0.2909]], "relaxed_in": "r²SCAN+rVV10", "starting_structure": "a calculated one from the Alexandria database"}, "values": {"is_altermagnet": false, "largest_spin_moment_within_a_sphere_μB": 2.95}, "ground_state": {"method": "r²SCAN+rVV10", "program": "dft", "energy_above_hull_meV_per_atom": 0, "magnetic_order": "antiferromagnetic"}, "notes_on_the_results": {"notes": ["In the calculated order, spins are parallel out to 4.16 Å, and opposed in all of the Np–Np pairs at 4.19 Å. The real crystal's pattern can be another.", "It isn't an altermagnet, since a translation takes one spin's atoms to the other's, which makes the two spins' bands the same at every k-point. None of the orders that were searched is one."]}}